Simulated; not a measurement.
{"title": "Selective deposition: binding and first reactions of Mo(CO)₆ [hexacarbonylmolybdenum] on bare Cu(110)", "notation": "A star marks what is bound to the surface. CO is carbonyl.", "series": [{"series": "Selective deposition: Mo(CO)₆ [hexacarbonylmolybdenum] on each surface", "what_changes": "the surface"}, {"series": "Selective deposition: each precursor on bare Cu(110)", "what_changes": "the precursor"}], "method": {"slab": "The slab was cut from the bulk crystal, with 6 atomic layers. The lowest 2 are held at the bulk's places. For this record DFT relaxed all but the 24 held atoms of the slab's 72 (Cu₇₂), in a periodic cell of 10.07 by 10.68 Å at 90° (1.08 nm²) that is 27.5 Å high.", "dft": "Plane-wave PAW DFT, with a cutoff of 540 eV (around which the plane waves fade out), a 4×4 mesh of k-points shifted from Γ by 0.5 and 0.5 of a step, Gaussian smearing of 0.2 eV and a dipole correction. Each gas is one molecule in a box, at the same cutoff. Structures were converged on r²SCAN+rVV10's own forces, to 0.03 eV/Å unless a doubt says otherwise, by our optimiser, in which a learned potential only chooses the next point. Each energy is then a single point with a search for lower electronic states, magnetic ones included. The values in optB88-vdW, rev-vdW-DF2 and RPBE are such single points on r²SCAN+rVV10's structures, and not those methods' own minima or saddles. RPBE has no dispersion term, so can put a state that dispersion binds, as it does a large adsorbed molecule, far too high.", "search_for_poses": "Poses of the whole molecule were proposed by the learned potential PET-MAD-S 1.6.0 and another learned potential, from 240 starts and by brief heating. DFT relaxed 6 of the lowest. The bound state is the lowest that stayed whole, of those and of the reactions' own starts, and a lower one may exist.", "search_for_reactions": "The sorts of reaction were chosen by rule, from the molecule's groups and the face's sites. Each was searched with the potential PET-MAD (PET-MAD-S 1.6, learned from r²SCAN without spin), with D3(BJ) added, from many docked starts at a few sites of each kind and from the lowest poses, by climbing from half-made bonds and by driving them. DFT followed the likeliest paths of the likeliest sorts, going by their tops and by how firmly their products are held. A product is its own path's, where one was joined, and a lower one may lie at another site. A saddle has a negative curvature in DFT, and was followed down on both sides. No barrier was searched for between the gas, the bound state and a path's own start, unless its outcome or doubts say so. A lower path, or another reaction altogether, may exist.", "warnings": "The optimiser's points go through the program's interface for dynamics, which can warn of a trajectory's energy whenever the search jumps to an unrelated structure. A real change of electronic state at a given structure shows against its single point, and is then listed as a doubt.", "states": "All of these are r²SCAN+rVV10's, unless a key names another method. An atom's number is its place in the cell, and a bonded neighbour is any atom within about 1.3 times the sum of the covalent radii, which at a saddle can be a mere contact. Energies count from the surface before the step, with any arriving gas far away. An imaginary wavenumber is from DFT's curvature along a direction that the optimiser's model gave, so its size is a lower limit. Where a molecule has no bound empty level, its LUMO is a state of its box. A d band's centre is taken from 10 eV below the Fermi level to 5 eV above. The dipole is the whole cell's, and is positive where its positive end is on top. Positions are those of the molecule and the atoms that hold it, with the vacuum along +z."}, "known_errors": ["This method's transition states missed our check against measurements: r²SCAN+rVV10 put 18 of 19, mostly of small molecules on silicon and metals, lower against the gas than experiments do, and was off by 0.38 eV on average (76% of their mean size, or 3.7 decades in a rate at 250 °C), and rev-vdW-DF2 by 0.30 eV (59%). A second check judged r²SCAN+rVV10's mean errors by pass marks that we fixed beforehand. Its measurements are mostly of small molecules, and its desorptions mostly of weakly bound ones, near 200 K. The 55 free-energy barriers to desorption from metals were 22% off, mostly too high, which passes, but is no better than guessing one value for all (rev-vdW-DF2 was 30% off, mostly too low, and misses). Without Au and Ag r²SCAN+rVV10's error is 32%, which would miss. The 31 on bare oxides and graphite were 18% off, which passes (rev-vdW-DF2 was 29% off, and misses). The 20 prefactors of desorption were 1.5 decades off, mostly too high, which only just passes, but is no better than guessing one value for all. The 16 free-energy barriers to a first reaction on metals were 26% off, mostly too low, which misses (rev-vdW-DF2 was 26% off, mostly too low, and misses). The 14 free-energy barriers to a layer's decomposition on metals were 51% off, mostly too high, which misses, and is no better than guessing one value for all (rev-vdW-DF2 was 50% off, and misses). The worst was four times too high, in a perfect layer that left its fragments no free site, and 3 more layers gave no value. The 10 chances that a precursor reacts at a collision were 4.2 decades off, too high in 8, which misses, and is no better than guessing one value for all (rev-vdW-DF2 was 4.0 decades off, too high in 8, and misses). About half of those references are our estimates from the dose that saturates a face, whereas the calculation is for its best site. The 12 chances that H₂ or CH₄ reacts at a collision with a metal were 1.6 decades off, too high in 12, which passes (rev-vdW-DF2 was 1.0 decades off, too high in 10, and passes). The 43 full layers' densities were 27% off, which misses. On metals the outcome was right for 42 of 43 molecules that react on heating, and 18 of 27 that leave whole, which misses. Another 5 of its slowest cases hadn't ended. No rate was checked for a precursor of Mo, Ru or Hf, on a native oxide, or for any precursor on a layer.", "In r²SCAN+rVV10, 39 bound states moved by 0.02 eV on average (1% of the binding), and by 0.2 eV at most. The tops of 34 fastest reactions moved by 0.11 eV (11% of the barrier): four were lower by 0.1 to 0.5 eV, and three were higher, the worst by 0.8 and 1.2 eV. Once a slower reaction's top fell by 0.5 eV, which made it the fastest. Both searches share their potentials and their rules for sites, so they can miss the same path.", "Outside the rates, energies are electronic ones, extrapolated to no smearing, with no zero-point, thermal or entropy terms and no spin–orbit coupling. They hold for this slab and coverage, and the slab's size wasn't varied for this case.", "The face is one ideal slab, without steps, defects or impurities other than any that its description names, and it carries one such molecule in each cell.", "These are calculated steps on ideal slabs, and no forecast of whether or where a film grows, even where the methods agree. A rule that we built on such steps called 22 of 50 published cases of selective deposition rightly (44%), where always saying “no selectivity” gets 25."], "binding": {"value": {"quantity": "adsorption energy, which is negative where it binds. With its sign turned it's the barrier to desorption, if none lies in the way of adsorption", "eV": {"r²SCAN+rVV10": -1.36, "optB88-vdW": -0.62, "rev-vdW-DF2": -0.61, "RPBE": 1.13}, "agreement": "The slab's 3 methods with dispersion agree on the sign, and span 0.75 eV, or 55% of r²SCAN+rVV10's value. RPBE, without dispersion, has the opposite sign to r²SCAN+rVV10."}, "relaxed_poses_above_the_lowest_in_r²SCAN+rVV10_eV": "0.00 (it reacted), 0.10 (it reacted), 0.10 (it reacted), 1.76, 2.61, 2.62. These are the relaxations' own energies, before any search for a lower magnetic state.", "held_by": "2 bonds between its C and the face's Cu, 2 bonds between its Mo and the face's Cu and 2 bonds between its O and the face's Cu", "shortest_distances_Å": {"its C to the face's Cu": 1.92, "its Mo to the face's Cu": 2.89, "its O to the face's Cu": 2.17}, "its_most_stretched_bond": "Mo–C, by 9%", "states": {"the surface alone": {"bonded_neighbours_Å": {"Cu66": "Cu43 2.45, Cu57 2.46, Cu55 2.46, Cu54 2.46, Cu52 2.46, Cu69 2.52, Cu63 2.52", "Cu69": "Cu46 2.45, Cu60 2.46, Cu58 2.46, Cu55 2.46, Cu57 2.46, Cu66 2.52, Cu72 2.52"}, "bader_charges_e": {"Cu66": 0.0, "Cu69": 0.0}, "work_function_eV": 4.54, "d_band_centres_from_the_fermi_level_eV": {"Cu66": -2.46, "Cu69": -2.46}, "dipole_e_Å": -0.02}, "the free molecule": {"bonded_neighbours_Å": {"Mo73": "C82 2.05, C74 2.05, C80 2.05, C78 2.05, C76 2.05, C84 2.05", "C76": "O77 1.14, Mo73 2.05", "C80": "O81 1.14, Mo73 2.05"}, "bader_charges_e": {"Mo73": 1.45, "C76": 0.93, "C80": 0.93}, "homo_lumo_gap_eV": {"r²SCAN+rVV10": 3.91}}, "the bound molecule": {"bonded_neighbours_Å": {"Cu66": "C76 1.92, Cu69 2.45, Cu43 2.49, Cu57 2.51, Cu55 2.51, Cu54 2.53, Cu52 2.53, Cu63 2.55, Mo73 2.89", "Cu69": "C80 1.92, Cu66 2.45, Cu46 2.49, Cu55 2.51, Cu57 2.51, Cu58 2.53, Cu60 2.53, Cu72 2.55, Mo73 2.89", "Mo73": "C78 2.00, C82 2.00, C84 2.05, C74 2.05, C76 2.23, C80 2.23, Cu66 2.89, Cu69 2.89", "C76": "O77 1.19, Cu66 1.92, Mo73 2.23", "C80": "O81 1.19, Cu69 1.92, Mo73 2.23"}, "bader_charges_e": {"Cu66": 0.09, "Cu69": 0.09, "Mo73": 1.41, "C76": 0.7, "C80": 0.7, "sum over the atoms from the gas": -0.56}, "work_function_eV": 4.53, "dipole_e_Å": -0.08}}, "vibrations": {"method": "r²SCAN+rVV10, harmonic, with imaginary wavenumbers written as negative", "moving_atoms": "C6MoO6", "zero_point_energy_less_the_reactants_eV": -0.03, "wavenumbers_per_cm": [2103, 2043, 2034, 1985, 1721, 1716, 599, 596, 579, 544, 500, 497, 474, 458, 433, 430, 426, 408, 392, 376, 356, 351, 291, 261, 254, 174, 110, 102, 94, 86, 79, 76, 67, 57, 57, 43, 42, 26, 21]}, "positions_Å": "Cu63 -2.52 7.12 12.24; Cu66 0.03 7.12 12.29; Cu69 2.49 7.12 12.29; Cu72 5.04 7.12 12.24; Mo73 1.26 7.12 14.91; C74 1.25 9.17 14.90; O75 1.25 10.31 14.95; C76 -0.79 7.12 14.03; O77 -1.93 7.12 14.33; C78 -0.03 7.11 16.44; O79 -0.74 7.11 17.33; C80 3.31 7.13 14.02; O81 4.45 7.13 14.33; C82 2.55 7.12 16.44; O83 3.26 7.13 17.33; C84 1.27 5.07 14.90; O85 1.28 3.93 14.95"}, "reactions": [{"sort": "a reaction in which its Mo–C bond parts", "equation": "Mo(CO)₆ → MoC₅O₅* + CO*", "reacting_bonds": {"where_the_path's_search_began": "as in a pose that reacted while it was relaxed", "bonds_to_break": ["Mo73–C76"], "pairs_that_the_search_drew_together": ["Mo73–Cu56", "C76–Cu69"]}, "outcome": "4 saddles were found on the path. The product has a lower form, which a learned potential found and DFT relaxed, and the way to it wasn't calculated. The reaction energy is that form's.", "doubts": ["Some of these results are doubtful; see the notes after them."], "values": [{"quantity": "barrier, from the bound molecule to the highest later saddle", "eV": {"r²SCAN+rVV10": 0.07, "optB88-vdW": 0.12, "rev-vdW-DF2": 0.12, "RPBE": 0.13}, "agreement": "The slab's 3 methods with dispersion span 0.05 eV, about a value near zero."}, {"quantity": "energy of the highest later saddle, from the reactants apart", "eV": {"r²SCAN+rVV10": -1.29, "optB88-vdW": -0.5, "rev-vdW-DF2": -0.49, "RPBE": 1.26}, "agreement": "The slab's 3 methods with dispersion agree on the sign, and span 0.80 eV, or 62% of r²SCAN+rVV10's value. RPBE, without dispersion, has the opposite sign to r²SCAN+rVV10."}, {"quantity": "energy of an earlier saddle, which the molecule crosses as it binds, from the reactants apart", "eV": {"r²SCAN+rVV10": -0.45, "optB88-vdW": -0.29, "rev-vdW-DF2": -0.13, "RPBE": 0.96}, "agreement": "The slab's 3 methods with dispersion agree on the sign, and span 0.32 eV, or 71% of r²SCAN+rVV10's value. RPBE, without dispersion, has the opposite sign to r²SCAN+rVV10."}, {"quantity": "largest rise to a saddle on the path itself, between the two states that give it in r²SCAN+rVV10", "definition": "The energy of saddle 3 less that of intermediate 5. It's the path's largest rise from a minimum to a later saddle.", "eV": {"r²SCAN+rVV10": 0.58, "optB88-vdW": 0.47, "rev-vdW-DF2": 0.51, "RPBE": 0.5}, "agreement": "The slab's 3 methods with dispersion span 0.11 eV, or 19% of r²SCAN+rVV10's value."}, {"quantity": "reaction energy with all the products on the surface, from the reactants apart", "eV": {"r²SCAN+rVV10": -3.01, "optB88-vdW": -2.17, "rev-vdW-DF2": -2.22, "RPBE": -0.32}, "agreement": "The slab's 3 methods with dispersion agree on the sign, and span 0.84 eV, or 28% of r²SCAN+rVV10's value. RPBE, without dispersion, has the same sign as r²SCAN+rVV10."}], "notes": ["Where two minima follow each other on the path, the saddle between them wasn't located. They can differ in conformation or in bonding."], "states": [{"state": "the path's start", "is": "a minimum", "energy_eV": -0.51, "lengths_Å": {"Mo73–C76": 2.05, "Mo73–Cu56": 5.71, "C76–Cu69": 5.67}}, {"state": "intermediate 1", "is": "a minimum", "energy_eV": -0.51, "lengths_Å": {"Mo73–C76": 2.04, "Mo73–Cu56": 6.27, "C76–Cu69": 3.24}, "bonded_neighbours_Å": {"Cu56": "11 Cu at 2.45 to 2.56", "Cu69": "Cu46 2.46, Cu57 2.47, Cu60 2.47, Cu55 2.47, Cu58 2.47, Cu66 2.53, Cu72 2.53", "Mo73": "C76 2.04, C74 2.05, C78 2.06, C80 2.06, C84 2.06, C82 2.06", "C76": "O77 1.15, Mo73 2.04"}, "bader_charges_e": {"Cu56": -0.02, "Cu69": 0.1, "Mo73": 1.46, "C76": 0.91, "sum over the atoms from the gas": -0.1}, "work_function_eV": 4.02, "dipole_e_Å": 0.28}, {"state": "saddle 1", "is": "a saddle", "energy_eV": -0.45, "lengths_Å": {"Mo73–C76": 2.07, "Mo73–Cu56": 5.16, "C76–Cu69": 3.28}, "imaginary_wavenumber_per_cm": 23, "bonded_neighbours_Å": {"Cu56": "11 Cu at 2.46 to 2.56", "Cu69": "Cu46 2.45, Cu60 2.46, Cu57 2.46, Cu58 2.48, Cu55 2.48, Cu66 2.53, Cu72 2.53", "Mo73": "C82 2.04, C80 2.05, C84 2.05, C78 2.07, C74 2.07, C76 2.07", "C76": "O77 1.15, Mo73 2.07"}, "bader_charges_e": {"Cu56": -0.02, "Cu69": 0.11, "Mo73": 1.46, "C76": 0.85, "sum over the atoms from the gas": -0.15}, "work_function_eV": 4.17, "dipole_e_Å": 0.18}, {"state": "intermediate 2", "is": "a minimum", "energy_eV": -0.95, "lengths_Å": {"Mo73–C76": 2.16, "Mo73–Cu56": 4.28, "C76–Cu69": 2.77}, "other_bonds_since_the_reactants": "Cu64–Mo73, Cu64–C78, Cu65–O79, Cu67–Mo73, Cu67–C76 and Cu69–O77 formed"}, {"state": "intermediate 3", "is": "a minimum", "energy_eV": -1.36, "lengths_Å": {"Mo73–C76": 2.23, "Mo73–Cu56": 4.25, "C76–Cu69": 4.11}, "bonded_neighbours_Å": {"Cu56": "11 Cu at 2.47 to 2.55", "Cu69": "Cu60 2.44, Cu46 2.44, Cu57 2.45, Cu58 2.46, Cu55 2.47, Cu72 2.51, Cu66 2.53", "Mo73": "C82 2.00, C80 2.00, C74 2.05, C84 2.05, C78 2.23, C76 2.23, Cu64 2.89, Cu67 2.89", "C76": "O77 1.19, Cu67 1.92, Mo73 2.23"}, "bader_charges_e": {"Cu56": -0.03, "Cu69": 0.02, "Mo73": 1.41, "C76": 0.7, "sum over the atoms from the gas": -0.56}, "work_function_eV": 4.53, "dipole_e_Å": -0.08, "other_bonds_since_the_reactants": "Cu61–O79, Cu64–Mo73, Cu64–C78, Cu67–Mo73, Cu67–C76 and Cu70–O77 formed"}, {"state": "saddle 2", "is": "a saddle", "energy_eV": -1.29, "lengths_Å": {"Mo73–C76": 2.69, "Mo73–Cu56": 4.18, "C76–Cu69": 4.05}, "imaginary_wavenumber_per_cm": 73, "bonded_neighbours_Å": {"Cu56": "11 Cu at 2.47 to 2.56", "Cu69": "Cu60 2.44, Cu46 2.45, Cu57 2.45, Cu58 2.47, Cu55 2.47, Cu72 2.52, Cu66 2.53", "Mo73": "C82 1.97, C74 2.03, C80 2.03, C84 2.05, C78 2.09, C76 2.69, Cu64 2.77, Cu67 2.93", "C76": "O77 1.17, Cu67 1.85, Cu70 2.20, Mo73 2.69"}, "bader_charges_e": {"Cu56": -0.02, "Cu69": 0.04, "Mo73": 1.37, "C76": 0.73, "sum over the atoms from the gas": -0.69}, "work_function_eV": 4.74, "dipole_e_Å": -0.2, "other_bonds_since_the_reactants": "Cu61–O79, Cu64–Mo73, Cu64–C78, Cu67–Mo73, Cu67–C76 and Cu70–C76 formed"}, {"state": "intermediate 4", "is": "a minimum", "energy_eV": -3.01, "lengths_Å": {"Mo73–C76": 4.54, "Mo73–Cu56": 2.98, "C76–Cu69": 5.2}, "other_bonds_since_the_reactants": "Cu64–Mo73, Cu64–C78, Cu65–Mo73, Cu65–C74, Cu67–Mo73, Cu67–C84, Cu68–Mo73, Cu68–C80 and 1 more formed"}, {"state": "intermediate 5", "is": "a minimum", "energy_eV": -3.06, "lengths_Å": {"Mo73–C76": 5.23, "Mo73–Cu56": 2.97, "C76–Cu69": 5.61}, "bonded_neighbours_Å": {"Cu56": "11 Cu at 2.49 to 2.54, Mo73 2.97", "Cu69": "Cu46 2.44, Cu60 2.46, Cu58 2.46, Cu55 2.46, Cu57 2.46, Cu66 2.51, Cu72 2.51", "Mo73": "C82 1.98, C80 2.07, C74 2.08, C78 2.08, C84 2.08, Cu67 2.75, Cu68 2.76, Cu64 2.76, Cu65 2.77, Cu56 2.97", "C76": "O77 1.15, Cu61 1.95, Cu70 1.96"}, "bader_charges_e": {"Cu56": -0.05, "Cu69": 0.0, "Mo73": 1.28, "C76": 0.88, "sum over the atoms from the gas": -0.67}, "work_function_eV": 5.19, "dipole_e_Å": -0.43, "other_bonds_since_the_reactants": "Cu61–C76, Cu64–Mo73, Cu64–C78, Cu65–Mo73, Cu65–C74, Cu67–Mo73, Cu67–C84, Cu68–Mo73 and 2 more formed"}, {"state": "saddle 3", "is": "a saddle", "energy_eV": -2.47, "lengths_Å": {"Mo73–C76": 5.45, "Mo73–Cu56": 3.02, "C76–Cu69": 5.25}, "imaginary_wavenumber_per_cm": 42, "bonded_neighbours_Å": {"Cu56": "11 Cu at 2.48 to 2.53, Mo73 3.02", "Cu69": "Cu46 2.44, Cu58 2.46, Cu60 2.46, Cu57 2.47, Cu55 2.47, Cu72 2.51, Cu66 2.51", "Mo73": "C82 1.98, C80 2.06, C78 2.06, C74 2.06, C84 2.07, Cu65 2.79, Cu68 2.80, Cu64 2.83, Cu67 2.84, Cu56 3.02", "C76": "O77 1.15, Cu61 1.95, Cu70 1.96"}, "bader_charges_e": {"Cu56": -0.04, "Cu69": 0.03, "Mo73": 1.29, "C76": 0.88, "sum over the atoms from the gas": -0.67}, "work_function_eV": 4.98, "dipole_e_Å": -0.31, "other_bonds_since_the_reactants": "Cu61–C76, Cu64–Mo73, Cu64–C84, Cu65–Mo73, Cu67–Mo73, Cu67–C84, Cu68–Mo73 and Cu70–C76 formed"}, {"state": "intermediate 6", "is": "a minimum", "energy_eV": -3.06, "lengths_Å": {"Mo73–C76": 5.26, "Mo73–Cu56": 2.97, "C76–Cu69": 5.59}, "bonded_neighbours_Å": {"Cu56": "11 Cu at 2.49 to 2.54, Mo73 2.97", "Cu69": "Cu46 2.44, Cu60 2.46, Cu55 2.46, Cu58 2.46, Cu57 2.47, Cu66 2.51, Cu72 2.51", "Mo73": "C82 1.98, C78 2.07, C74 2.08, C84 2.08, C80 2.08, Cu67 2.76, Cu64 2.76, Cu68 2.76, Cu65 2.76, Cu56 2.97", "C76": "O77 1.15, Cu61 1.96, Cu70 1.96"}, "bader_charges_e": {"Cu56": -0.05, "Cu69": 0.0, "Mo73": 1.28, "C76": 0.88, "sum over the atoms from the gas": -0.67}, "work_function_eV": 5.2, "dipole_e_Å": -0.44, "other_bonds_since_the_reactants": "Cu61–C76, Cu64–Mo73, Cu64–C84, Cu65–Mo73, Cu65–C78, Cu67–Mo73, Cu67–C80, Cu68–Mo73 and 2 more formed"}, {"state": "saddle 4", "is": "a saddle", "energy_eV": -2.48, "lengths_Å": {"Mo73–C76": 4.35, "Mo73–Cu56": 3.05, "C76–Cu69": 3.51}, "imaginary_wavenumber_per_cm": 96, "bonded_neighbours_Å": {"Cu56": "11 Cu at 2.46 to 2.56, Mo73 3.05", "Cu69": "Cu46 2.43, Cu60 2.45, Cu57 2.45, Cu55 2.46, Cu58 2.47, Cu66 2.50, Cu72 2.53", "Mo73": "C82 1.97, C80 2.04, C74 2.07, C78 2.08, C84 2.09, Cu65 2.69, Cu68 2.77, Cu64 2.84, Cu67 2.98, Cu56 3.05", "C76": "O77 1.15, Cu70 1.85, Cu67 2.32"}, "bader_charges_e": {"Cu56": -0.04, "Cu69": 0.03, "Mo73": 1.29, "C76": 0.9, "sum over the atoms from the gas": -0.73}, "work_function_eV": 5.06, "dipole_e_Å": -0.36, "other_bonds_since_the_reactants": "Cu64–Mo73, Cu64–C84, Cu65–Mo73, Cu65–C78, Cu67–Mo73, Cu67–C76, Cu68–Mo73, Cu68–C74 and 1 more formed"}, {"state": "the path's end", "is": "a minimum", "energy_eV": -2.5, "lengths_Å": {"Mo73–C76": 4.15, "Mo73–Cu56": 3.06, "C76–Cu69": 3.26}, "bonded_neighbours_Å": {"Cu56": "11 Cu at 2.46 to 2.56, Mo73 3.06", "Cu69": "Cu46 2.43, Cu57 2.44, Cu60 2.44, Cu58 2.47, Cu55 2.48, Cu66 2.50, Cu72 2.55", "Mo73": "C82 1.97, C80 2.04, C74 2.07, C78 2.08, C84 2.09, Cu65 2.69, Cu68 2.76, Cu64 2.85, Cu67 2.97, Cu56 3.06", "C76": "O77 1.16, Cu70 1.92, Cu67 2.00"}, "bader_charges_e": {"Cu56": -0.05, "Cu69": 0.04, "Mo73": 1.29, "C76": 0.8, "sum over the atoms from the gas": -0.78}, "work_function_eV": 5.07, "dipole_e_Å": -0.37, "other_bonds_since_the_reactants": "Cu64–Mo73, Cu64–C84, Cu65–Mo73, Cu65–C78, Cu67–Mo73, Cu67–C76, Cu68–Mo73, Cu68–C74 and 1 more formed"}, {"state": "the settled product", "bonded_neighbours_Å": {"Cu56": "11 Cu at 2.48 to 2.54, Mo73 2.98", "Cu69": "Cu46 2.44, Cu60 2.46, Cu55 2.46, Cu58 2.46, Cu57 2.46, Cu66 2.51, Cu72 2.51", "Mo73": "C82 1.98, C78 2.07, C84 2.07, C80 2.08, C74 2.08, Cu64 2.74, Cu65 2.76, Cu67 2.77, Cu68 2.78, Cu56 2.98", "C76": "O77 1.14, Cu70 1.83"}, "bader_charges_e": {"Cu56": -0.04, "Cu69": 0.01, "Mo73": 1.29, "C76": 1.0}, "work_function_eV": 5.12, "dipole_e_Å": -0.39}], "positions_Å": {"saddle 2": "Cu46 2.52 -3.56 9.76; Cu55 1.27 -1.78 11.07; Cu56 1.26 1.78 11.07; Cu57 1.26 5.34 11.04; Cu58 3.77 -1.80 11.05; Cu60 3.79 -5.34 11.06; Cu61 -2.54 -0.01 12.21; Cu64 0.04 -0.02 12.32; Cu66 -0.01 -3.58 12.18; Cu67 2.52 0.02 12.33; Cu69 2.52 -3.59 12.20; Cu70 5.03 0.00 12.21; Cu72 5.04 -3.57 12.20; Mo73 1.08 0.08 14.88; C74 0.84 2.09 14.72; O75 0.65 3.22 14.62; C76 3.57 -0.04 13.85; O77 4.51 -0.15 14.54; C78 -0.85 -0.10 14.11; O79 -2.02 -0.16 14.26; C80 2.44 0.40 16.36; O81 3.13 0.59 17.25; C82 -0.10 -0.02 16.45; O83 -0.82 -0.09 17.34; C84 1.42 -1.95 14.89; O85 1.62 -3.07 14.90", "the settled product": "Cu46 2.52 -3.56 9.77; Cu55 1.26 -1.76 11.07; Cu56 1.25 1.78 11.04; Cu57 1.26 5.32 11.08; Cu58 3.77 -1.75 11.08; Cu60 3.76 5.33 11.08; Cu64 -0.03 0.03 12.28; Cu65 -0.01 3.54 12.29; Cu66 0.01 -3.56 12.20; Cu67 2.51 0.04 12.30; Cu68 2.53 3.50 12.30; Cu69 2.51 -3.55 12.20; Cu70 5.08 -0.01 12.27; Cu72 5.03 -3.56 12.20; Mo73 1.20 1.77 14.02; C74 -0.15 3.32 14.35; O75 -0.84 4.05 14.94; C76 5.56 0.31 14.01; O77 5.83 0.58 15.08; C78 -0.40 0.48 14.31; O79 -1.24 -0.11 14.86; C80 2.83 3.01 14.33; O81 3.71 3.55 14.87; C82 1.19 1.80 16.00; O83 1.18 1.82 17.14; C84 2.36 0.09 14.39; O85 2.84 -0.78 14.98"}, "notes_on_the_results": {"doubts": ["The bound molecule, or a like form of it, lies on its path, past a saddle at -0.45 eV in r²SCAN+rVV10. That saddle counts in the rate from the gas and in desorption, though another way in might be lower. The top that is given is the highest after it, and its vibrations are estimated.", "At saddle 1 none of the step's own bonds is clearly forming or breaking: each is either well beyond a bond's length or little changed by the unstable mode, in which C76 moves most. So it's either a very loose saddle or that of another motion on the way, such as a group's turning. Values that rest on it are this path's, and a better path may lie lower.", "At saddle 3 none of the step's own bonds is clearly forming or breaking: each is either well beyond a bond's length or little changed by the unstable mode, in which O75 moves most. So it's either a very loose saddle or that of another motion on the way, such as a group's turning. Values that rest on it are this path's, and a better path may lie lower."]}}, {"sort": "scission of its Mo–CO bond", "equation": "Mo(CO)₆ → Mo(CO)₅* + CO*", "reacting_bonds": {"where_the_product's_search_began": "with only the ligand brought to a Cu atom bonded to seven Cu", "bonds_to_break": ["Mo73–C80"], "pairs_that_the_search_drew_together": ["C80–Cu65"]}, "outcome": "No path for this step was found, so the barrier is unknown. The search ended thus: “The search hadn't ended after 365 DFT calculations.” The product is the lowest that a separate search with the potential found, relaxed by DFT.", "values": [{"quantity": "reaction energy with all the products on the surface, from the reactants apart", "eV": {"r²SCAN+rVV10": -3.1, "optB88-vdW": -2.25, "rev-vdW-DF2": -2.31, "RPBE": -0.48}, "agreement": "The slab's 3 methods with dispersion agree on the sign, and span 0.85 eV, or 27% of r²SCAN+rVV10's value. RPBE, without dispersion, has the same sign as r²SCAN+rVV10."}], "states": [{"state": "the surface after the step", "is": "a minimum", "energy_eV": -3.1, "lengths_Å": {"Mo73–C80": 5.47, "C80–Cu65": 4.04}, "bonded_neighbours_Å": {"Cu65": "C82 2.09, Cu53 2.47, Cu56 2.48, Cu45 2.50, Cu54 2.51, Cu57 2.52, Cu62 2.52, Cu68 2.54, Mo73 2.76", "Mo73": "C78 1.98, C76 2.08, C84 2.08, C74 2.08, C82 2.08, Cu65 2.76, Cu64 2.76, Cu68 2.76, Cu67 2.76, Cu56 2.97", "C80": "O81 1.14, Cu66 1.83"}, "bader_charges_e": {"Cu65": 0.08, "Mo73": 1.29, "C80": 1.02, "sum over the atoms from the gas": -0.59}, "work_function_eV": 5.12, "dipole_e_Å": -0.4, "other_bonds_since_the_reactants": "Cu56–Mo73, Cu64–Mo73, Cu64–C74, Cu65–Mo73, Cu65–C82, Cu66–C80, Cu67–Mo73, Cu67–C76 and 2 more formed"}]}], "rates": {"about": "Rates are by transition-state theory, from each named method's energies on r²SCAN+rVV10's structures, with a value for each temperature. The spread is the range of the methods' logarithms. rev-vdW-DF2 and optB88-vdW are close kin, so their agreement shows little. Gases are ideal, with their translation, rigid rotation, symmetry number and spin. Calculated vibrations are r²SCAN+rVV10's harmonic ones, of the whole molecule and of the surface's light atoms that it engages. A small imaginary one counts as real, and any under 50 cm⁻¹ is raised to that. Estimated vibrations come from a rule of ours, which turns a gas's rigid motions into soft vibrations and is fitted to calculated ones, so their prefactors are only typical ones. On 919 calculated states, most of them outside that fit, it misses the free energy's thermal part by 12% on average (about 13-fold in a rate at 280 °C), and by far more with bulky ligands, so it's shifted to match a like calculated state where there is one. Every site is taken to cover 0.2 nm², to match the calculated one, to ignore its neighbours and to trap each molecule that strikes it while it's empty. Desorption follows from that by detailed balance. Where an earlier saddle lies between the gas and the bound molecule, desorption has to cross that too. “At once” marks a constant over kT/h, about 10¹³ s⁻¹, where this theory fails and no spread is given. A reaction's rate is how fast an unreacted site is converted for good, if that were its only reaction. A product can fall back until its by-product leaves, or until a further step uses it up, which is assumed to take a second. Only the time that a site spends unreacted is counted, so a rate can exceed that step's. The rate includes the wait for a molecule, so it can't exceed the collisions, and methods that all reach that limit may still differ on the barrier. Tunnelling, other conformers and a weakly bound molecule's free gliding are left out, so the spread isn't the whole error. These are single steps on an ideal face, and not rates of growth.", "celsius": [150, 250, 350, 450], "gas_pressure_Pa": 10, "log10_collisions_with_a_site_per_second": [4.2, 4.2, 4.1, 4.1], "the_whole_molecule": {"vibrations": "calculated", "entropy_of_adsorption_J_per_mol_K_at_250_C_and_1_bar": -184, "desorption": {"log10_prefactor_per_second_at_250_C": 13.4, "arrhenius_activation_energy_eV_at_250_C": {"r²SCAN+rVV10": 0.98, "rev-vdW-DF2": 0.52, "optB88-vdW": 0.37}, "log10_rate_constant_per_second": {"r²SCAN+rVV10": [1.7, 4.0, 5.5, 6.6], "rev-vdW-DF2": [7.0, 8.2, 9.0, 9.5], "optB88-vdW": [8.8, 9.6, 10.2, 10.6], "spread": [7.1, 5.6, 4.7, 4.0]}}, "log10_share_of_sites_taken_if_it_did_not_react": {"r²SCAN+rVV10": [0.0, -0.9, -2.9, -4.4], "rev-vdW-DF2": [-6.8, -8.1, -9.0, -9.6], "optB88-vdW": [-6.6, -8.0, -8.9, -9.5], "spread": [6.8, 7.2, 6.1, 5.2]}}, "reactions": [{"equation": "Mo(CO)₆ → MoC₅O₅* + CO*", "vibrations": "calculated and estimated", "over_its_transition_state_from_the_bound_molecule": {"log10_prefactor_per_second_at_250_C": 13.5, "arrhenius_activation_energy_eV_at_250_C": {"r²SCAN+rVV10": 0.11, "rev-vdW-DF2": 0.16, "optB88-vdW": 0.16}, "log10_rate_constant_per_second": {"r²SCAN+rVV10": [12.1, 12.4, 12.6, 12.7], "rev-vdW-DF2": [11.6, 11.9, 12.2, 12.4], "optB88-vdW": [11.6, 11.9, 12.2, 12.4], "spread": [0.5, 0.5, 0.4, 0.3]}}, "log10_reverse_rate_constant_per_second": {"r²SCAN+rVV10": [-7.5, -3.5, -0.8, 1.2], "rev-vdW-DF2": [-7.5, -3.5, -0.8, 1.2], "optB88-vdW": [-6.8, -2.9, -0.3, 1.6], "spread": [0.7, 0.6, 0.5, 0.4]}, "log10_chance_that_a_colliding_molecule_reacts_before_it_leaves": {"r²SCAN+rVV10": [-0.4, -1.0, -1.5, -1.9], "rev-vdW-DF2": [-4.0, -4.1, -4.1, -4.1], "optB88-vdW": [-2.1, -2.5, -2.8, -3.2], "spread": [3.6, 3.1, 2.6, 2.2]}, "log10_rate_per_site_per_second_if_it_were_the_only_reaction": {"r²SCAN+rVV10": [3.8, 3.1, 2.6, 2.2], "rev-vdW-DF2": [0.2, 0.0, 0.0, -0.1], "optB88-vdW": [2.1, 1.6, 1.3, 0.8], "spread": [3.6, 3.1, 2.6, 2.3]}}, {"equation": "Mo(CO)₆ → Mo(CO)₅* + CO*", "note": "No path was found, so it has no rate."}]}, "run_times": ["placing of the adsorbate's starts, by geometry alone: 4 s on 4 vCPUs (Intel Xeon).", "relaxations with a learned potential, and not DFT, 2 runs (85 atoms): 1 to 61 s each on one shared H100.", "anneals by molecular dynamics, and relaxations with a learned potential, and not DFT, 3 runs (85 atoms): 16 to 81 s each on one shared H100.", "search for poses with the learned potential PET-MAD-S 1.6.0 and D3 (85 atoms): 1,672 s on 16 vCPUs (AMD EPYC).", "r²SCAN+rVV10 relaxation, with the learned potential PET-MAD choosing the steps, 9 runs (72 to 85 atoms): 97 to 3,384 s each on 32 vCPUs (AMD EPYC, Intel Xeon).", "r²SCAN+rVV10 single point, with a search for lower electronic states, 20 runs (72 to 85 atoms): 497 to 1,872 s each on 32 vCPUs (AMD EPYC, Intel Xeon).", "r²SCAN+rVV10 relaxation of a molecule in the DFT code, with the learned potential PET-MAD choosing the steps (13 atoms): 85 s on 8 vCPUs (AMD EPYC).", "r²SCAN+rVV10 single point of a molecule in the DFT code, with a search for lower electronic states (13 atoms): 46 s on 8 vCPUs (AMD EPYC).", "search for the step's paths with the learned potential PET-MAD and D3(BJ) (85 atoms): 4,078 s on 16 vCPUs (AMD EPYC).", "r²SCAN+rVV10 search for saddles and their ends in the DFT code, with the learned potential PET-MAD choosing the steps, 3 runs (85 atoms): 3,817 to 54,122 s each on 32 vCPUs (AMD EPYC, Intel Xeon).", "search for the lowest product with the learned potential PET-MAD and D3(BJ) (85 atoms): 265 s on 16 vCPUs (AMD EPYC).", "r²SCAN+rVV10 search near a path's top in the DFT code, with the learned potential PET-MAD choosing the steps, 3 runs (85 atoms): 569 to 2,492 s each on 32 vCPUs (AMD EPYC).", "rev-vdW-DF2 single point of a molecule in the DFT code, with a search for lower electronic states (13 atoms): 25 s on 8 vCPUs (AMD EPYC).", "optB88-vdW single point of a molecule in the DFT code, with a search for lower electronic states (13 atoms): 25 s on 8 vCPUs (AMD EPYC).", "RPBE single point of a molecule in the DFT code, with a search for lower electronic states (13 atoms): 19 s on 8 vCPUs (AMD EPYC).", "rev-vdW-DF2 single point, with a search for lower electronic states, 4 runs (72 to 85 atoms): 255 to 1,051 s each on 32 vCPUs (AMD EPYC, Intel Xeon).", "optB88-vdW single point, with a search for lower electronic states, 4 runs (72 to 85 atoms): 322 to 892 s each on 32 vCPUs (Intel Xeon).", "RPBE single point, with a search for lower electronic states, 4 runs (72 to 85 atoms): 344 to 873 s each on 32 vCPUs (AMD EPYC, Intel Xeon).", "rev-vdW-DF2 single points on 9 structures in the DFT code, with a search for lower electronic states (85 atoms): 3,106 s on 32 vCPUs (AMD EPYC).", "optB88-vdW single points on 9 structures in the DFT code, with a search for lower electronic states (85 atoms): 9,531 s on 32 vCPUs (Intel Xeon).", "RPBE single points on 9 structures in the DFT code, with a search for lower electronic states (85 atoms): 3,899 s on 32 vCPUs (Intel Xeon).", "r²SCAN+rVV10 force constants by finite differences in the DFT code, 4 runs (85 atoms): 4,501 to 6,018 s each on 32 vCPUs (AMD EPYC, Intel Xeon).", "r²SCAN+rVV10 force constants by finite differences in the DFT code (13 atoms): 432 s on 8 vCPUs (AMD EPYC)."]}